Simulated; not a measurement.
{"formula": "Ba3As14", "space_group": "P2_1/c", "property": "point defect", "of": {"defect": "Ge on As's site", "site": ["As", "4e", 0.2932, 0.5031, 0.1855]}, "method": {"name": "HSE06 supercell at one k-point, with the atoms held where r²SCAN+rVV10 left them after a search in PBEsol, and corrected for its size", "program": "VASP 6.6.1, with our DFT code for the band gap and the permittivities, and pydefect 0.10.1 for the correction"}, "notes": ["Only the nearest neighbours are listed, so longer bonds may be left out.", "The remaining notes are on the crystal's structure and ground state.", "The gap in r²SCAN+rVV10 is typically 20 to 30% too narrow, by our tests."], "values": {"host_band_gap_eV": 1.76, "stable_charges": [1, -1], "transition_levels": [{"charges": "+1/-1", "above_valence_band_eV": 0.48, "below_conduction_band_eV": 1.28}]}, "structure": {"cell": {"a": 6.866, "b": 13.671, "c": 12.18, "beta": 124.09}, "sites": [["Ba", "2a", 0, 0, 0], ["Ba", "4e", 0.1816, 0.1565, 0.3742], ["As", "4e", 0.0409, 0.1437, 0.639], ["As", "4e", 0.2587, 0.2213, 0.1322], ["As", "4e", 0.2932, 0.5031, 0.1855], ["As", "4e", 0.3155, 0.079, 0.8724], ["As", "4e", 0.3438, 0.7183, 0.7202], ["As", "4e", 0.3539, 0.686, 0.5265], ["As", "4e", 0.3899, 0.5595, 0.8238]], "relaxed_in": "r²SCAN+rVV10", "starting_structure": "a measured one from the Crystallography Open Database"}, "ground_state": {"method": "r²SCAN+rVV10", "program": "our DFT code", "energy_above_hull_meV_per_atom": 0, "magnetic_order": "none"}, "notes_on_the_results": {"notes": ["Charges from +1 to −1 were calculated, in a supercell of 68 atoms whose images lie 12.2 Å apart. There, at one mean-value k-point, away from Γ, VASP relaxed 13 defect structures with PBEsol, and then, with r²SCAN+rVV10, the best at each charge that the defect held. A relaxation stops, often at its first step in the second functional, once it is predicted to gain under 4 meV more in the first or 8 meV in the second, and that gain is counted. One that runs out of steps may have up to 50 meV left. The size correction (after Kumagai and Oba) uses a static permittivity of 13.7 to 18.0 by axis. Of three sites it is on the one that is lowest at a charge of −1, by 0.01 and 0.58 eV in PBEsol. Its other charges were started only there, and on another site its levels may differ. Of the seven sites that As has, only three were calculated.", "VASP then ran HSE06 on four of the defect's structures and on the perfect cell, with the atoms held. Those are the states that were stable in r²SCAN or might become so, and the hybrid hasn't tested any other charge. The valence-band top is the perfect cell's highest level, moved by r²SCAN's step from its k-point to the true top, and the gap of 1.8 eV is HSE06's by our DFT code.", "As the Fermi level rises through the gap, the defect's charge goes from +1 to −1. (+1/−1) lies 0.48 eV above the valence-band top and 1.28 eV below the conduction-band bottom. It takes more than one electron at once (negative U), and there the charge 0 lies 0.12 eV higher.", "Counting from the valence-band top, the study from r²SCAN+rVV10's energies, in the same gap, has (+1/−1) at 0.40 eV.", "At a charge of −1, it has 3 As at 2.43 to 2.56 Å, where As had 3 As at 2.40 to 2.50 Å. At a charge of +1, it has 3 As at 2.41 to 2.52 Å, where As had 3 As at 2.40 to 2.50 Å, and 2 As atoms have moved 0.7 to 0.9 Å off their sites."], "on_the_method": {"known_error": "Only two deep acceptors' levels were checked, which were 0.06 and 0.13 eV deeper than measured."}}, "run_times": {"this_property": ["Our DFT code, r²SCAN single point (34 atoms, 12 k-points): 34 s on 4 vCPUs (AMD EPYC).", "Our DFT code, r²SCAN single point (34 atoms, 54 k-points): 30 s on 16 vCPUs (AMD EPYC).", "Our DFT code, r²SCAN single point with band energies, 3 runs (34 atoms, 12 k-points): from 56 s (bands at 49 k-points) to 66 s (bands at 55 k-points) on 16 vCPUs (AMD EPYC), summing to 3.1 min.", "Our DFT code, HSE06 single point with band energies (34 atoms, 6 k-points, bands at 6 k-points): 6.6 min on 32 vCPUs (AMD EPYC).", "Our DFT code, r²SCAN single point with band energies (34 atoms, 24 k-points, bands at 4 k-points): 23 s on 16 vCPUs (AMD EPYC).", "Our DFT code, r²SCAN DFPT Γ-point phonons, permittivity and Born charges with their ground state (34 atoms, 36 k-points, 60-point k-mesh for the density and further k-points of its own for the field's response): 13 min on 16 vCPUs (AMD EPYC).", "pydefect, finite-size charge corrections, 33 runs: 2 to 4 s each on 4 vCPUs (AMD EPYC), summing to 87 s.", "Its runs, timed or not, include those on the perfect crystal, and the semilocal search for the defect's structures."]}}